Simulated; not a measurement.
{"formula": "LaCr6S8", "space_group": "R-3", "property": "relaxed structure and formation energy", "method": {"name": "r²SCAN", "program": "dft", "known_error": "On magnetic metals in our tests, it missed measured formation enthalpies by 0.08 eV per atom and volumes by 2% on average. Its competing phases and elements may have used any of our builds. Put on one zero, their energies agreed within 0.13 meV per atom in nine of ten, but about one magnetic run in fifty ended in another state."}, "notes": ["A learned potential took the relaxation's first steps, and DFT finished it. No distortion of lower symmetry was looked for, except any that an order of spins or orbitals brings, so the crystal may be unstable against one.", "The hull is built from a list of measured and predicted phases of these elements, in the same method. Most of those were relaxed by a learned potential and then loosely by DFT, which in a few left the potential's cell as it was.", "In our tests the cohesive energies of 22 transition metals missed by 0.4 eV per atom on average, and a compound carries its elements' errors in proportion.", "A label such as S1 counts that element's sites, in the structure's order.", "Our list of phases has no other structure of this formula, so none was compared.", "r²SCAN can give a metal moments that are too large, or that the real one lacks, and can choose the wrong order.", "r²SCAN's large moments on Cr made several metals' volumes over 5% too large in our tests.", "r²SCAN puts the magnetic metals Cr, Fe and Co too low in energy beside many of their compounds, so this crystal's energy above the hull may be too high."], "caution": "Some of these results are doubtful; see the notes after them.", "values": {"formation_energy_eV_per_atom": -1.16, "energy_above_hull_meV_per_atom": 37, "cohesive_energy_eV_per_atom": 4.39, "band_gap_eV": 0.0, "states_at_fermi_level_per_eV_per_atom": 0.19, "unenhanced_sommerfeld_coefficient_mJ_per_K2_per_mol_of_atoms": 0.44, "density_g_per_cm3": 4.22, "volume_Å3_per_atom": 18.53, "magnetic_order": "antiferromagnetic", "kind_of_order_is_decided_in_this_method": true, "net_moment_μB_per_formula_unit": 0.0, "dimensions_of_bonding": 3, "is_polar": false, "nearest_neighbours_Å": {"Cr–S": 2.34, "La–S": 2.87}, "neighbours": {"La": "8 S (2 at 2.87 and 6 at 3.12 Å) [LaS₈ cube]", "Cr": "5 S at 2.34 to 2.46 Å and 5 Cr (2 at 2.93, 1 at 2.95 and 2 at 2.96 Å) [CrS₅ square pyramid]", "S1": "3 Cr at 2.34 Å and 1 La at 2.87 Å", "S2": "4 Cr at 2.39 to 2.46 Å and 1 La at 3.12 Å"}, "lowest_mixture_of_other_formulas": [{"formula": "Cr5S6", "space_group": "P-31c", "share_of_atoms": 0.611, "formation_energy_eV_per_atom": -0.976, "structure_is_from": "the Materials Project"}, {"formula": "LaCrS3", "space_group": "Pnma", "share_of_atoms": 0.333, "formation_energy_eV_per_atom": -1.802, "structure_is_from": "the Materials Project"}, {"formula": "Cr", "share_of_atoms": 0.056}], "energy_above_that_mixture_meV_per_atom": 37}, "structure": {"cell": {"a": 9.191, "c": 11.4}, "sites": [["La", "3a", 0, 0, 0], ["Cr", "18f", 0.0218, 0.194, 0.3937], ["S", "6c", 0, 0, 0.2516], ["S", "18f", 0.0151, 0.3902, 0.2504]], "relaxed_in": "r²SCAN", "before_relaxation": {"source": "a guess, made by putting other elements into another crystal's structure, and relaxing or resizing it with learned potentials", "space_group": "R-3", "cell": {"a": 8.787, "c": 11.208}, "sites": [["La", "3a", 0, 0, 0], ["Cr", "18f", 0.0097, 0.1686, 0.4051], ["S", "6c", 0, 0, 0.2523], ["S", "18f", 0.0142, 0.3743, 0.2513]]}}, "notes_on_the_results": {"notes": ["The states at the Fermi level are averaged over about 0.1 eV. Its bands overlap so little that this average may be what gives it most of them, so they and the Sommerfeld coefficient are only rough.", "Through its 8 S, La shares edges with 6 Cr, and corners with 18 Cr. Through its 5 S, Cr shares edges with 1 La and 5 Cr, and corners with 3 La and 4 Cr (Cr–S–Cr 124 to 135°).", "The formation energy is relative to double hcp La, antiferromagnetic bcc Cr and orthorhombic S₈.", "A non-collinear magnetic order, of which none was calculated, is likely to be lower.", "In its magnetic order, a distortion strains the crystal by up to 1.2% and shifts atoms by up to 0.08 Å, which is averaged out in the structure that is given. Before that averaging, 2/3 of Cr has 5 S at 2.34 to 2.45 Å and 1/3 has 5 S at 2.34 to 2.50 Å.", "Any gap is under 0.05 eV, as the valence and conduction bands touch or nearly do.", "Its bands, in r²SCAN, touch or overlap only slightly, and that functional can close a real gap."]}, "run_times": {"relaxation_and_ground_state": ["The learned potential PET-OMat, first guess at the structure, which DFT may not use (15 atoms): 11 s on 4 vCPUs (AMD EPYC).", "r²SCAN single point, 2 runs (15 atoms): 12 s (196 k-points, light settings) and 17 s (50 k-points, spin-polarised) on 4 vCPUs (AMD EPYC).", "r²SCAN single point, 27 runs (spin-polarised): from 8 s (15 atoms, 196 k-points, light settings) to 76 s (30 atoms, 210 k-points) on 16 vCPUs (AMD EPYC), summing to 12 min.", "r²SCAN relaxation, 16 runs (spin-polarised): from 20 s (15 atoms, 175 k-points, 6 steps) to 2.7 min (30 atoms, 98 k-points, 11 steps) on 16 vCPUs (AMD EPYC), summing to 14 min.", "r²SCAN single point, 5 runs (15 atoms, 196 k-points, spin-polarised, light settings): 2.1 to 8.7 min each on 16 vCPUs (AMD EPYC), summing to 27 min.", "r²SCAN single point with band energies, 3 runs (30 atoms, 210 k-points, spin-polarised): from 74 s (bands at 8 k-points) to 2.9 min (bands at 228 k-points) on 16 vCPUs (AMD EPYC), summing to 5.5 min.", "Together these used 16 vCPU-hours."]}}